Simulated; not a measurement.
{"formula": "In", "space_group": "I4/mmm", "property": "relaxed structure and formation energy", "method": {"name": "r²SCAN", "program": "dft", "known_error": "On elements in our tests, it missed measured volumes by 1.5% on average."}, "notes": ["A learned potential took the relaxation's first steps, and DFT finished it. No distortion of lower symmetry was looked for, except any that an order of spins or orbitals brings, so the crystal may be unstable against one.", "The hull is built from a list of measured and predicted phases of these elements, in the same method. Most of those were relaxed by a learned potential and then loosely by DFT, which in a few left the potential's cell as it was.", "The states at the Fermi level are averaged over about 0.1 eV."], "structure": {"cell": {"a": 3.286, "c": 4.871}, "sites": [["In", "2a", 0, 0, 0]], "relaxed_in": "r²SCAN", "before_relaxation": {"source": "a measured one from the Crystallography Open Database", "space_group": "I4/mmm", "cell": {"a": 3.251, "c": 4.947}, "sites": [["In", "2a", 0, 0, 0]]}}, "values": {"formation_energy_eV_per_atom": 0.0, "cohesive_energy_eV_per_atom": 2.4, "band_gap_eV": 0.0, "states_at_fermi_level_per_eV_per_atom": 0.41, "unenhanced_sommerfeld_coefficient_mJ_per_K2_per_mol_of_atoms": 0.96, "density_g_per_cm3": 7.25, "volume_Å3_per_atom": 26.3, "magnetic_order": "none", "dimensions_of_bonding": 3, "is_polar": false, "nearest_neighbours_Å": {"In–In": 3.29}, "neighbours": {"In": "12 In (4 at 3.29 and 8 at 3.37 Å) [cuboctahedron]"}}, "measured": ["Measured at an unlisted temperature: a = 3.251 Å and c = 4.947 Å (Moshopoulou et al., Acta Crystallographica B, 2006; COD 2100456). The relaxed volume is 0.6% larger.", "The measured positron lifetime in the perfect crystal is 193 ps (quoted by Zhang et al., arXiv:1505.00340, 2015).", "The measured bulk modulus is 41.8 GPa, at room temperature, by x-ray diffraction under pressure, on a powder (Takemura, Physical Review B, 1991).", "The measured isotropic Young's modulus is 12.7 GPa (quoted by Mallakpour et al., Journal of Materials Research, 2021).", "The measured isotropic Poisson's ratio is 0.45, by an ultrasonic pulse-echo method, on a polycrystal (Kim and Ledbetter, Materials Science and Engineering A, 1998).", "The measured Debye temperature is 108 K, from ultrasonic elastic constants, on a polycrystal (Kim and Ledbetter, Materials Science and Engineering A, 1998).", "The measured melting point is 430 K (assessed by Stimson, Journal of Research of the National Bureau of Standards A: Physics and Chemistry, 1961).", "The measured heat capacity is 26.7 J/(K·mol of atoms), at 298.15 K, from a thermochemical table (quoted by the CRC Handbook of Chemistry and Physics, 2000).", "The measured standard entropy is 57.8 J/(K·mol of atoms), at 298.15 K, from a thermochemical table (quoted by the CRC Handbook of Chemistry and Physics, 2000).", "The measured linear thermal expansion is 32 × 10⁻⁶/K, at 293 K, from a compilation of the literature, on a polycrystal (assessed by Corruccini and Gniewek, NBS Monograph 29, 1961).", "The measured resistivity is 8.8 μΩ cm, at room temperature (quoted by Gall, 2016).", "The measured superconducting critical temperature is 3.4 K, on a bulk sample (quoted by Zadorozhny and Liu, arXiv:cond-mat/0110281, 2001).", "The measured Sommerfeld coefficient is 1.69 mJ/K² per mole of formula units, from the heat capacity (quoted by Wikipedia).", "The measured work function is 4.12 eV, on a polycrystal (quoted by Tran et al., arXiv:1902.07811, 2019).", "The measured quadrupole coupling of its In atoms is 45.24 MHz, for ¹¹⁵In, at 4.2 K, by nuclear quadrupole resonance, on a polycrystal (quoted by Vianden, in a table of electric field gradients in metals).", "The measured formation enthalpy of a vacancy is 0.55 eV, by positron annihilation (quoted from Kraftmakher's compilation).", "Measured: Sommerfeld coefficient 1.6 mJ/(K²·mol of atoms) (tetragonal).", "Measured: Sommerfeld coefficient 1.672 mJ/(K²·mol of atoms).", "Measured: Sommerfeld coefficient 1.66 mJ/(K²·mol of atoms).", "Measured: band gap 0 eV (a metal, no gap).", "Measured: cohesive energy 2.52 eV per atom (0 K).", "Measured: cohesive energy 2.49 eV per atom (sublimation energy).", "Measured: density 7.3 g/cm³ (distorted fcc).", "Measured: density 7.31 g/cm³ (A6, 298 K).", "Measured: density 7.3 g/cm³ (face-centred tetragonal, 293 K).", "Measured: volume 25.49 Å³/atom (diffraction)."], "notes_on_the_results": {"notes": ["The formation energy is relative to tetragonal In.", "Another structure of this formula, one from the Materials Project in space group P6_3/mmc, lies 5 meV per atom above the crystal, which counts as a tie, and has nearly the same volume.", "The relaxed crystal is itself among the listed phases, one from the Materials Project, and the Materials Project or the COD lists a sample in its space group.", "No moments survive from a start with parallel spins."]}, "run_times": {"relaxation_and_ground_state": ["r²SCAN single point (1 atom, 7×7×7 k-mesh, spin-polarised): 2 s on 4 vCPUs (AMD EPYC).", "r²SCAN relaxation, 3 runs (1 atom): from 14 s (15×15×15 k-mesh, 8 steps) to 54 s (3,456 k-points, 30 steps) on 4 vCPUs (AMD EPYC), summing to 92 s.", "r²SCAN single point with band energies (1 atom, 12×12×12 k-mesh, bands at 641 k-points): 5 s on 4 vCPUs (AMD EPYC).", "Together these used 6.6 vCPU-minutes."]}}